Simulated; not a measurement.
{"formula": "MgNiCo2O6", "space_group": "P-1", "property": "effective masses", "method": {"name": "r²SCAN+U without spin–orbit coupling or phonons, as the bare bands' conductivity masses, averaged over each edge's carriers at 300 K", "program": "The DFT code and BoltzTraP2 26.3.1"}, "notes": ["A carrier's mass is the harmonic mean over directions.", "The distance to the next band is the least at one k-point, among the states within 0.1 eV of the edge.", "The moments are held in their order, which a real crystal may have lost at 300 K. Another order, even of nearly the same energy, can halve or double a heavy mass.", "Values are capped at 50 mₑ. A heavier mass is only rough, and the interpolation's noise can make it far too light.", "These masses can depend strongly on the U, and with the same U two codes differed by a quarter in one of our tests. Real carriers in such a crystal may hop as small polarons, which are left out.", "The remaining notes are on the crystal's structure and ground state.", "The crystal's structure is within 0.1 Å of space group C2/m.", "In our tests on oxides, the gap in r²SCAN with a U missed measured ones by 0.5 eV on average, and was about as often too wide as too narrow.", "r²SCAN+U can choose the wrong magnetic order, or give one to a crystal that really has none.", "With a U, an order of the d orbitals can distort a crystal far more than it really does."], "caution": "Some of these results are doubtful; see the notes after them.", "values": {"electron_mass_mₑ": 9.5, "electron_masses_by_direction_mₑ": {"at 7° from a": 5.7, "at 16° from [011]": 11, "at 17° from [01−1]": 22}, "electron_density_of_states_mass_mₑ": 8.8, "effective_density_of_conduction_states_at_300_K_per_cm3": 6.5e+20, "distance_to_the_next_conduction_band_of_its_spin_eV": 0.05, "hole_mass_mₑ": 5.1, "hole_masses_by_direction_mₑ": {"at 13° from [1−10]": 3.1, "at 7° from c": 3.9, "at 24° from the normal to the bc plane": "over 50"}, "hole_density_of_states_mass_mₑ": 7.3, "effective_density_of_valence_states_at_300_K_per_cm3": 5e+20, "distance_to_the_next_valence_band_of_its_spin_eV": 0.26}, "structure": {"cell": {"a": 2.852, "b": 5.914, "c": 6.335, "alpha": 103.28, "beta": 102.42, "gamma": 90.19}, "sites": [["Mg", "1a", 0, 0, 0], ["Ni", "1c", 0, 0.5, 0], ["Co", "2i", 0.32, 0.176, 0.6522], ["O", "2i", 0.1498, 0.6241, 0.3345], ["O", "2i", 0.1789, 0.0417, 0.3454], ["O", "2i", 0.4898, 0.2389, 0.9643]], "relaxed_in": "r²SCAN+U (U = 2.4 eV on Ni and 2.3 eV on Co)", "starting_structure": "a calculated one from the Materials Project"}, "ground_state": {"method": "r²SCAN+U", "program": "dft", "energy_above_hull_meV_per_atom": 133, "magnetic_order": "antiferromagnetic"}, "notes_on_the_results": {"notes": ["Holes: 3.12 mₑ at 13° from [1−10], 3.89 at 7° from c and 66 at 24° from the normal to the bc plane, with a harmonic mean of 5.06. Their density-of-states mass, with all bands and valleys, is 7.34 mₑ. At the edge's own wavevector, the next band of its spin lies 0.35 eV lower. Among the states within 0.1 eV of the edge, that vertical distance falls to about 0.26 eV.", "The gap of these bands, 1.07 eV, is well under HSE06's, 2.00, but HSE06 can overstate the gaps of such compounds, so either may be the nearer.", "The magnetic cell is twice as large as the crystal's primitive cell. That folds the bands, so the next band can be the same one, brought from another wavevector.", "The remaining notes are on the crystal's structure and ground state.", "The crystal's relaxation began in space group C2/m with 10 atoms in the primitive cell, and didn't keep that symmetry.", "Another structure of this formula, one from the Materials Project in space group Cm, lies 8 meV per atom below the crystal."], "on_the_method": {"known_error": "We have no test on magnets or on bands as narrow as its electrons' and holes', whose masses depend strongly on the functional and the U, and whose real carriers often hop as small polarons."}}, "run_times": {"this_property": ["r²SCAN+U single point with band energies, 4 runs (20 atoms, 210 k-points, spin-polarised): from 34 s (bands at 146 k-points) to 76 s (bands at 320 k-points) on 16 vCPUs (AMD EPYC), summing to 3.6 min.", "BoltzTraP2, band interpolation and Boltzmann transport (20 atoms, 8 bands, 400 irreducible k-points): 7 s on 4 vCPUs (AMD EPYC).", "Together these used 58 vCPU-minutes."]}}